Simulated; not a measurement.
{"material": "amorphous Al₇₀Si₃₀ oxynitride with 50% N", "nominal_atomic_percent": {"Al": 30.17, "N": 28.45, "O": 28.45, "Si": 12.93}, "how_its_cells_were_made": "The learned potential PET-MAD-S 1.6 cooled 6 melts of about 101 atoms (starting temperature 3600 to 4100 K) at 80 to 91 K/ps, with its pressure corrected to DFT's, to 45% of their starting temperature, and then to 300 K in a few ps. VASP, in r²SCAN+rVV10 without spin, then relaxed each glass's atoms and volume at 0 K. Springs kept the hot anions from pairing. So fast a quench leaves more disorder than a real glass has, and the composition may really crystallise or unmix.", "cell": "Number 4 of 6. One cell's values scatter about the glass's.", "atoms_in_the_cell": {"Al": 31, "N": 29, "O": 29, "Si": 13}, "structure": {"method": "A learned potential's quench, last relaxed in r²SCAN+rVV10 by our DFT code.", "cubic_cell_side_angstrom": 10.495, "positions_angstrom": {"Al": [[10.23, 4.71, 6.96], [7.94, 7.99, 8.26], [8.56, 3.48, 0.52], [7.18, 0.71, 4.37], [7.96, 8.56, 5.62], [6.07, 3.6, 3.87], [4.87, 4.4, 0.76], [2.18, 5.95, 0.26], [5.72, 2.19, 0.8], [4.91, 8.0, 5.13], [1.01, 6.35, 4.44], [3.79, 2.33, 5.93], [0.34, 9.25, 4.71], [2.92, 9.02, 2.9], [3.2, 0.87, 8.38], [4.66, 7.05, 0.09], [10.14, 5.42, 9.41], [7.7, 6.05, 0.65], [2.28, 1.22, 3.76], [3.63, 4.9, 5.67], [5.15, 3.23, 8.12], [0.23, 2.31, 9.19], [2.44, 2.11, 0.68], [3.14, 10.14, 5.55], [1.13, 3.73, 4.33], [5.84, 10.31, 7.17], [6.65, 9.69, 10.18], [3.5, 7.84, 7.44], [9.05, 0.1, 6.96], [6.15, 8.82, 2.63], [8.97, 4.73, 3.37]], "N": [[1.93, 9.93, 4.12], [6.72, 9.34, 8.46], [5.99, 4.61, 7.26], [4.38, 9.2, 6.46], [7.24, 5.08, 4.49], [1.76, 8.02, 8.07], [7.49, 7.19, 2.3], [10.17, 2.64, 0.42], [6.96, 10.46, 2.73], [7.4, 10.37, 5.98], [2.52, 5.09, 4.1], [4.27, 6.57, 6.22], [9.91, 6.27, 3.52], [4.78, 1.46, 7.47], [5.36, 8.65, 0.76], [0.92, 7.76, 5.58], [7.17, 6.79, 7.01], [3.22, 9.91, 9.49], [1.68, 2.25, 5.29], [1.63, 1.91, 2.24], [10.17, 1.39, 7.7], [8.33, 10.02, 0.35], [6.62, 7.93, 4.55], [0.54, 4.03, 8.45], [3.32, 3.74, 7.2], [9.32, 8.72, 7.18], [2.19, 2.17, 9.32], [3.64, 5.66, 1.32], [10.17, 3.4, 3.31]], "O": [[8.51, 4.88, 9.86], [2.16, 0.38, 6.94], [8.21, 4.69, 1.76], [4.7, 7.02, 8.68], [10.13, 6.34, 7.8], [3.23, 10.19, 1.63], [4.63, 3.6, 4.94], [9.93, 8.34, 1.75], [3.99, 2.68, 0.99], [9.5, 0.94, 2.44], [3.88, 1.03, 4.68], [5.63, 3.35, 9.85], [8.6, 7.55, 9.98], [5.42, 0.56, 0.11], [0.62, 4.92, 5.56], [2.76, 7.64, 0.03], [0.49, 6.03, 0.24], [5.98, 5.86, 0.25], [2.42, 7.33, 3.0], [7.1, 2.37, 4.39], [9.16, 8.75, 4.17], [7.53, 2.01, 0.93], [5.0, 6.19, 3.48], [2.88, 4.89, 9.55], [8.64, 4.23, 6.65], [5.81, 3.62, 2.12], [0.44, 9.18, 10.08], [4.53, 8.83, 3.56], [10.28, 0.22, 5.54]], "Si": [[0.79, 1.26, 6.39], [9.12, 7.59, 2.94], [6.64, 6.48, 3.7], [0.32, 7.76, 7.15], [1.94, 8.74, 9.57], [2.26, 3.79, 8.53], [9.49, 8.8, 0.27], [7.36, 5.1, 6.33], [10.48, 2.26, 2.1], [8.13, 0.58, 1.66], [3.41, 5.99, 2.94], [5.54, 6.24, 7.43], [4.22, 9.91, 0.4]]}}, "density": {"method": "The volume that VASP's r²SCAN+rVV10 gave after the learned potential's quench.", "known_error": "It was 4% from the measured density (root mean square) in 45 oxide glasses and dense films.", "g_per_cm3": 2.98}, "thermal_conductivity": {"method": "Calculated by the harmonic theory of Allen and Feldman, in r²SCAN+rVV10 without spin, by our plane-wave PAW DFT code. That relaxed the cell's atoms again at its volume, to 0.003 eV/Å, and found its force constants by perturbation theory, at 500 eV and Γ. They were interpolated to 4×4×4 wavevectors, with the long-ranged forces of the Born charges. A mode's diffusivity sums its couplings to the others by the heat flux, and we gave that sum's delta function a Gaussian's standard deviation of 1.6 meV, which is four spacings of the lower half of the modes. The modes have Bose–Einstein statistics, and the structure is frozen at every temperature. Anharmonicity, the long free paths of sound waves, any electrons' heat and a film's interfaces are left out.", "known_error": "It usually reads low, and it failed its check on films. For about 55 bulk oxide glasses at room temperature, it gave a median 0.8 of the measured value, and 0.65 to 1.1 for eight in ten. About a quarter of those were measured as diffusivities, which we multiplied by our own heat capacities. For 19 oxide and nitride films the median was 0.8 too, but that range was 0.5 to 1.6, and it predicted the changes between one laboratory's films no better than assuming none. In–Zn and In–Ga–Zn oxides read 0.45 to 0.75, and no oxide of Hf or Zr could be checked. Other temperatures are nearly unchecked, and the cold values can be much lower still, as Si₃N₄'s was at 100 K.", "cautions": ["Some of these results are doubtful; see the notes after them."], "at_300_k_w_per_m_k": 1.32, "along_x_y_and_z_at_300_k_w_per_m_k": [1.32, 1.31, 1.33], "by_temperature_w_per_m_k": {"100 K": 0.51, "150 K": 0.805, "200 K": 1.03, "250 K": 1.2, "300 K": 1.32, "400 K": 1.49, "500 K": 1.58, "600 K": 1.64}, "notes_on_the_results": {"cautions": ["In this cell, halving or doubling the Gaussian changes the value at 100 K by 12%."]}}, "dielectric_response": {"method": "Perturbation theory in r²SCAN+rVV10 by our DFT code, on a shifted 2×2×2 mesh, with the ions' part from the harmonic modes at Γ. One soft mode can dominate that part in a cell.", "known_error": "These weren't themselves checked against measurements. In 356 oxide cells both constants were a median 2% above those of a method in VASP, whose static constant erred by about 25% against measured oxides. That one was 1.6 to 1.8 times too high for five of nine films with much La or Zr, and only 0.4 to 0.6 of the four highest measured constants, those of Nb₂O₅, SrTa₂O₆, LaLuO₃ and a bismuth borate.", "electronic_dielectric_constant": 3.42, "static_dielectric_constant": 8.46, "mean_born_charges_e": {"Al": 2.7, "N": -2.28, "O": -1.98, "Si": 3.05}}, "run_times": ["r²SCAN+rVV10 relaxation, perturbation theory with a field and Allen–Feldman sums in our DFT code (102 atoms): 405 s on 16 vCPUs (AMD EPYC)."]}